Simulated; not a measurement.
{"formula": "In12Ga7Sn", "space_group": "R-3", "property": "Bader charges", "method": {"name": "r²SCAN, with Bader's analysis of the density", "program": "our DFT code", "known_error": "In our tests on over 100 crystals, our DFT code's and VASP's mean charges of an element differed by 0.01 e in the median, and by about 0.3 e at most, in perchlorates, where our DFT code's match a calculation with all the electrons."}, "notes": ["Sites are numbered by element in the order of the structure's list, and are given only where an element's atoms differ by 0.05 e or more.", "A Bader charge is not an oxidation state: in a salt it's usually smaller, and in an alloy it also counts how the atoms share the space.", "Our own script averages the atoms' charges, and gives any maximum of the density on a bond between two like atoms of a non-metal or metalloid to those atoms.", "Electrons between the atoms, as in an electride, count as an atom's unless the density has a maximum there.", "The values leave out spin–orbit coupling.", "The remaining notes are on the crystal's structure and ground state.", "r²SCAN puts grey tin, the reference for Sn, about 0.1 eV per atom too far below white tin, the metal (against the real difference in Mehl et al., arXiv:2010.07168). So a metal's formation energy can be about 0.1 eV too high for each Sn atom, as our fit to measured intermetallics also finds, with a wide scatter. That changes its energy above the hull only where elemental Sn is a competing phase."], "values": {"mean_charges_e": {"In": 0.1, "Ga": -0.18, "Sn": 0.05}, "charges_of_unlike_sites_e": {"In1": 0.15, "In2": 0.05, "Ga1": 0.02, "Ga2": -0.21}, "mean_basin_volumes_Å3": {"In": 25.0, "Ga": 22.2, "Sn": 26.1}}, "structure": {"cell": {"a": 14.118, "c": 8.359}, "sites": [["In", "18f", 0.0301, 0.2547, 0.3487], ["In", "18f", 0.082, 0.5814, 0.6609], ["Ga", "3a", 0, 0, 0], ["Ga", "18f", 0.0209, 0.1809, 0.6951], ["Sn", "3b", 0, 0, 0.5]], "relaxed_in": "r²SCAN", "starting_structure": "a calculated one from the Alexandria database"}, "ground_state": {"method": "r²SCAN", "program": "our DFT code", "energy_above_hull_meV_per_atom": 98, "magnetic_order": "none"}, "run_times": {"this_property": ["Our DFT code, r²SCAN single point with Bader charges (20 atoms, 6×6×6 k-mesh): 29 s on 16 vCPUs (Intel Xeon)."]}}